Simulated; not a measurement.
{"formula": "Sr2Pd4GaSn3", "space_group": "P-4m2", "property": "relaxed structure and formation energy", "method": {"name": "r²SCAN", "program": "dft", "known_error": "On alloys and other crystals with few anions or none in our tests, it missed measured formation enthalpies by 0.05 eV per atom and volumes by 1.5% on average. Its competing phases and elements may have used any of our builds. Put on one zero, their energies agreed within 0.13 meV per atom in nine of ten, but about one magnetic run in fifty ended in another state."}, "notes": ["A learned potential took the relaxation's first steps, and DFT finished it. No distortion of lower symmetry was looked for, except any that an order of spins or orbitals brings, so the crystal may be unstable against one.", "The values with spin–orbit coupling rest on a further run, with no atom moved. All the others leave it out.", "The hull is built from a list of measured and predicted phases of these elements, in the same method. Most of those were relaxed by a learned potential and then loosely by DFT, which in a few left the potential's cell as it was.", "In our tests the cohesive energies of 22 transition metals missed by 0.4 eV per atom on average, and a compound carries its elements' errors in proportion.", "The states at the Fermi level are averaged over about 0.1 eV.", "A label such as Pd1 counts that element's sites, in the structure's order.", "Our list of phases has no other structure of this formula, so none was compared.", "r²SCAN puts grey tin, the reference for Sn, about 0.1 eV per atom too far below white tin, the metal (against the real difference in Mehl et al., arXiv:2010.07168). So a metal's formation energy can be about 0.1 eV too high for each Sn atom, as our fit to measured intermetallics also finds, with a wide scatter. That changes its energy above the hull only where elemental Sn is a competing phase."], "structure": {"cell": {"a": 4.594, "c": 10.672}, "sites": [["Sr", "2g", 0, 0.5, 0.2504], ["Pd", "1a", 0, 0, 0], ["Pd", "1b", 0.5, 0.5, 0], ["Pd", "2g", 0, 0.5, 0.623], ["Ga", "1c", 0.5, 0.5, 0.5], ["Sn", "1d", 0, 0, 0.5], ["Sn", "2g", 0, 0.5, 0.8739]], "relaxed_in": "r²SCAN", "before_relaxation": {"source": "a calculated one from the Alexandria database", "space_group": "P-4m2", "cell": {"a": 4.702, "c": 10.446}, "sites": [["Sr", "2g", 0, 0.5, 0.2481], ["Pd", "1a", 0, 0, 0], ["Pd", "1b", 0.5, 0.5, 0], ["Pd", "2g", 0, 0.5, 0.6208], ["Ga", "1c", 0.5, 0.5, 0.5], ["Sn", "1d", 0, 0, 0.5], ["Sn", "2g", 0, 0.5, 0.876]]}}, "values": {"formation_energy_eV_per_atom": -0.734, "energy_above_hull_meV_per_atom": 26, "cohesive_energy_eV_per_atom": 4.0, "band_gap_eV": 0.0, "states_at_fermi_level_per_eV_per_atom": 0.51, "unenhanced_sommerfeld_coefficient_mJ_per_K2_per_mol_of_atoms": 1.2, "density_g_per_cm3": 7.57, "volume_Å3_per_atom": 22.52, "magnetic_order": "none", "formation_energy_with_spin_orbit_eV_per_atom": -0.731, "band_gap_with_spin_orbit_eV": 0.0, "states_at_fermi_level_with_spin_orbit_per_eV_per_atom": 0.51, "dimensions_of_bonding": 3, "is_polar": false, "nearest_neighbours_Å": {"Pd–Ga": 2.65, "Pd–Sn": 2.65, "Sr–Sn": 3.51}, "neighbours": {"Sr": "6 Sn (4 at 3.51 and 2 at 3.52 Å), 2 Ga at 3.52 Å and 8 Pd at 3.52 Å [1 more Sn at 4.02 Å]", "Pd1 and Pd2": "4 Sn at 2.66 Å, 4 Pd at 3.25 Å and 4 Sr at 3.52 Å", "Pd3": "2 Ga at 2.65 Å, 3 Sn (2 at 2.65 and 1 at 2.68 Å) and 4 Sr at 3.52 Å", "Ga": "4 Pd at 2.65 Å, 4 Sn at 3.25 Å and 4 Sr at 3.52 Å [distorted cuboctahedron]", "Sn1": "4 Pd at 2.65 Å, 4 Ga at 3.25 Å and 4 Sr at 3.52 Å", "Sn2": "5 Pd (4 at 2.66 and 1 at 2.68 Å) and 4 Sr at 3.51 Å [1 more Sr at 4.02 Å]"}, "lowest_mixture_of_other_formulas": [{"formula": "SrPd2Sn2", "space_group": "P2_1/m", "share_of_atoms": 0.5, "formation_energy_eV_per_atom": -0.747, "structure_is_from": "OQMD"}, {"formula": "SrPd3Ga2", "space_group": "P6/mmm", "share_of_atoms": 0.3, "formation_energy_eV_per_atom": -0.812, "structure_is_from": "OQMD"}, {"formula": "SrPdSn2", "space_group": "Cmcm", "share_of_atoms": 0.2, "formation_energy_eV_per_atom": -0.716, "structure_is_by_analogy": true}], "energy_above_that_mixture_meV_per_atom": 26}, "notes_on_the_results": {"notes": ["The formation energy is relative to fcc Sr (ferromagnetic in r²SCAN, unlike the real metal; the moments lower that metal by about 8 meV per Sr atom), fcc Pd (ferromagnetic in r²SCAN, unlike the real metal; the moments lower that metal by about 10 meV per Pd atom), α-Ga and grey Sn.", "No lower state came from starting with parallel or opposed spins."]}, "run_times": {"relaxation_and_ground_state": ["The learned potential PET-MAD, first guess at the structure, which DFT may not use (10 atoms): 14 s on 4 vCPUs (AMD EPYC).", "r²SCAN single point, 11 runs: from 15 s (10 atoms, 144 k-points, light settings) to 48 s (10 atoms, 144 k-points, spin-polarised, light settings) on 4 vCPUs, summing to 5.5 min.", "r²SCAN single point (20 atoms, 72 k-points, spin-polarised, light settings): 22 s on 16 vCPUs (AMD EPYC).", "r²SCAN relaxation (10 atoms, 192 k-points, 5 steps): 15 s on 16 vCPUs (AMD EPYC).", "r²SCAN single point with band energies (10 atoms, 196 k-points, bands at 121 k-points): 24 s on 16 vCPUs (AMD EPYC).", "r²SCAN single point with density of states (10 atoms, 147 k-points, 1,176-point k-mesh for the density of states): 18 s on 16 vCPUs (AMD EPYC).", "r²SCAN+SOC single point with density of states (10 atoms, 147 k-points, 1,176-point k-mesh for the density of states): 52 s on 16 vCPUs (AMD EPYC).", "Together these used 58 vCPU-minutes."]}}